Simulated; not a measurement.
{"formula": "CaMg2N2", "space_group": "P-3m1", "property": "point defect", "of": {"defect": "C on N's site"}, "method": {"name": "HSE06 supercell at one k-point, with the atoms held where r²SCAN left them after a search in PBEsol, and corrected for its size", "program": "VASP 6.6.1, with our DFT code for the band gap and the permittivities, and pydefect 0.10.1 for the correction"}, "notes": ["Charges from +3 to −1 were calculated, in a supercell of 90 atoms whose images lie 10.6 Å apart. There, at one mean-value k-point, away from Γ, VASP relaxed 19 defect structures with PBEsol, and then, with r²SCAN, the best at each charge that the defect held. A relaxation stops, often at its first step in the second functional, once it is predicted to gain under 4 meV more in the first or 8 meV in the second, and that gain is counted. One that runs out of steps may have up to 50 meV left. The size correction (after Kumagai and Oba) uses a static permittivity of 13 to 21 by axis.", "Each charge's spin was chosen at a k-point that splits degenerate levels, and in PBEsol unless another came close there, so a higher one may be the true one. Only the nearest neighbours are listed, so longer bonds may be left out.", "The remaining notes are on the crystal's structure and ground state.", "The gap in r²SCAN is typically 20 to 30% too narrow, by our tests."], "caution": "Some of these results are doubtful; see the notes after them.", "structure": {"cell": {"a": 3.53, "c": 6.056}, "sites": [["Ca", "1a", 0, 0, 0], ["Mg", "2d", "1/3", "2/3", 0.3598], ["N", "2d", "1/3", "2/3", 0.7331]], "relaxed_in": "r²SCAN", "starting_structure": "a calculated one from the Materials Project"}, "values": {"host_band_gap_eV": 3.25, "stable_charges": [3, 1, 0, -1], "transition_levels": [{"charges": "+3/+1", "above_valence_band_eV": 0.03, "below_conduction_band_eV": 3.22}, {"charges": "+1/0", "above_valence_band_eV": 0.57, "below_conduction_band_eV": 2.69}, {"charges": "0/-1", "above_valence_band_eV": 1.33, "below_conduction_band_eV": 1.92}]}, "ground_state": {"method": "r²SCAN", "program": "our DFT code", "energy_above_hull_meV_per_atom": 0, "magnetic_order": "none"}, "notes_on_the_results": {"notes": ["VASP then ran HSE06 on five of the defect's structures and on the perfect cell, with the atoms held. Those are the states that were stable in r²SCAN or might become so, and the hybrid hasn't tested any other charge. The valence-band top is the perfect cell's highest level, moved by r²SCAN's step from its k-point to the true top, and the gap of 3.3 eV is HSE06's by our DFT code.", "As the Fermi level rises through the gap, the defect's charge goes from +3 to +1, then 0, then −1. (+3/+1) lies 0.03 eV above the valence-band top and 3.22 eV below the conduction-band bottom. It takes more than one electron at once (negative U), and there the charge +2 lies 0.20 eV higher. (+1/0) lies 0.57 eV above the valence-band top and 2.69 eV below the conduction-band bottom. (0/−1) lies 1.33 eV above the valence-band top and 1.92 eV below the conduction-band bottom.", "Counting from the valence-band top, the study from r²SCAN's energies, in the same gap, has (+2/+1) at 0.17 eV; (+1/0) at 0.70 eV; (0/−1) at 1.45 eV.", "At a charge of −1, it has 4 Mg at 2.15 to 2.30 Å and 3 Ca at 2.53 Å, where N had 4 Mg at 2.11 to 2.26 Å and 3 Ca at 2.60 Å. At a charge of 0, with one unpaired electron and 60% of the atoms' spin on one C, it has 4 Mg at 2.19 to 2.33 Å and 3 Ca at 2.58 to 2.63 Å, where N had 4 Mg at 2.11 to 2.26 Å and 3 Ca at 2.60 Å. At a charge of +1, with two unpaired electrons and 59% of the atoms' spin on one C, it has 4 Mg at 2.22 to 2.35 Å and 3 Ca at 2.64 to 2.70 Å, where N had 4 Mg at 2.11 to 2.26 Å and 3 Ca at 2.60 Å. At a charge of +3, it has 1 N at 1.33 Å and 2 Mg at 2.06 to 2.11 Å, where N had 4 Mg at 2.11 to 2.26 Å and 3 Ca at 2.60 Å (of which 3 Ca are now 3.10 to 3.70 Å away and 2 Mg are now 2.49 Å away), and lies 1.0 Å off the site, and one N atom has moved 1.2 Å towards the defect's site.", "That near the valence-band top, and at so high a charge, (+3/+1) may not lie in the gap at all, given the error of the correction for the cell's size.", "HSE06 often makes so wide a gap too narrow, by a few tenths of an eV or, in the widest, by over 2 eV, so levels may lie further from one edge or both than is given, and one just inside the true gap may be missed."], "on_the_method": {"known_error": "Only two deep acceptors' levels were checked, which were 0.06 and 0.13 eV deeper than measured."}}, "run_times": {"this_property": ["Our DFT code, r²SCAN single point (5 atoms, 196 k-points): 4 s on 4 vCPUs (AMD EPYC).", "Our DFT code, HSE06 single point with band energies (5 atoms, 196 k-points, bands at 2 k-points): 14 s on 16 vCPUs (AMD EPYC).", "Our DFT code, r²SCAN single point with band energies (5 atoms, 320 k-points, bands at 4 k-points): 5 s on 4 vCPUs (AMD EPYC).", "Our DFT code, r²SCAN DFPT Γ-point phonons, permittivity and Born charges with their ground state (5 atoms, 288 k-points, further k-points of its own for the field's response): 13 s on 16 vCPUs (AMD EPYC).", "pydefect, finite-size charge corrections, 25 runs: 2 to 5 s each on 4 vCPUs (AMD EPYC), summing to 66 s.", "Its runs, timed or not, include those on the perfect crystal, and the semilocal search for the defect's structures."]}}